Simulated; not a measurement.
{"formula": "InPuVCl6", "space_group": "P-31c", "property": "relaxed structure and formation energy", "method": {"name": "r²SCAN+U (U = 1 eV on Pu and 1 eV on V)", "program": "dft", "known_error": "On 18 oxides and halides of Np and Pu in our tests, each left out of the fit of its elements' energies, it missed measured formation enthalpies by 0.04 eV per atom on average, but, partly against estimated enthalpies, it put some halides 0.05 to 0.27 too low."}, "notes": ["A learned potential took the relaxation's first steps, and DFT finished it. No distortion of lower symmetry was looked for, except any that an order of spins or orbitals brings, so the crystal may be unstable against one.", "The values with spin–orbit coupling rest on a further run, with no atom moved and the spins started along c. All the others leave it out.", "The hull is built from a list of measured and predicted phases of these elements, in the same method. Most of those were relaxed by a learned potential and then loosely by DFT, which in a few left the potential's cell as it was.", "The energies of the metals with a U, and of O₂, F₂ and Cl₂, each have a shift that is fitted to measured formation enthalpies.", "The density takes Pu's mass number as 244.", "The formation energy is relative to tetragonal In, Pu's fitted energy, V's fitted energy and Cl₂'s fitted energy.", "Our list of phases has no other structure of this formula, so none was compared.", "The moments on plutonium are the spins alone, without the orbital moment, which opposes the spin and is usually as large or larger. The real moments on plutonium, and their order, may be quite different, or they may vanish. With five 5f electrons plutonium's real moment is about 1 μB at most, and with six it is zero, so a larger spin here doesn't mean a larger real moment.", "Plutonium has no stable isotope, so this crystal is radioactive.", "Its gap is called direct or indirect in the zone of the magnetic cell, which is twice as large as the crystal's primitive cell and folds its bands.", "The formation energy isn't corrected for spin–orbit coupling.", "In our tests on five chlorides and bromides, the gap in r²SCAN with a U was up to 1.5 eV too narrow.", "r²SCAN+U can choose the wrong magnetic order, or give one to a crystal that really has none."], "caution": "Some of these results are doubtful; see the notes after them.", "structure": {"cell": {"a": 6.815, "c": 13.831}, "sites": [["In", "2b", 0, 0, 0], ["Pu", "2c", "1/3", "2/3", 0.25], ["V", "2d", "2/3", "1/3", 0.25], ["Cl", "12i", 0.0254, 0.3767, 0.6438]], "relaxed_in": "r²SCAN+U (U = 1 eV on Pu and 1 eV on V)", "before_relaxation": {"source": "a calculated one from the Alexandria database", "space_group": "P-31c", "cell": {"a": 6.772, "c": 14.063}, "sites": [["In", "2b", 0, 0, 0], ["Pu", "2c", "1/3", "2/3", 0.25], ["V", "2d", "2/3", "1/3", 0.25], ["Cl", "12i", 0.032, 0.3792, 0.6462]]}}, "values": {"formation_energy_eV_per_atom": -1.814, "energy_above_hull_meV_per_atom": 39, "band_gap_eV": 1.47, "gap_is_direct": true, "least_direct_gap_eV": 1.47, "density_g_per_cm3": 3.72, "volume_Å3_per_atom": 30.9, "magnetic_order": "antiferromagnetic", "kind_of_order_is_decided_in_this_method": true, "net_moment_μB_per_formula_unit": 0.0, "band_gap_with_spin_orbit_eV": 1.65, "dimensions_of_bonding": 3, "is_polar": false, "nearest_neighbours_Å": {"V–Cl": 2.51, "Pu–Cl": 2.74, "In–Cl": 3.18}, "neighbours": {"In": "6 Cl at 3.18 Å [InCl₆ octahedron, angles 85 to 95°]", "Pu": "6 Cl at 2.74 Å [PuCl₆ octahedron, angles 79 to 94°]", "V": "6 Cl at 2.51 Å [VCl₆ octahedron, angles 87 to 94°]", "Cl": "1 V at 2.51 Å, 1 Pu at 2.74 Å and 1 In at 3.18 Å"}, "shortest_distances_of_other_pairs_Å": {"Pu–V": 3.93}, "lowest_mixture_of_other_formulas": [{"formula": "In2PuCl5", "space_group": "Pnma", "share_of_atoms": 0.444, "formation_energy_eV_per_atom": -1.728, "structure_is_from": "Alexandria"}, {"formula": "VCl2", "space_group": "P-3m1", "share_of_atoms": 0.333, "formation_energy_eV_per_atom": -1.615, "structure_is_from": "the Materials Project"}, {"formula": "PuCl3", "space_group": "P6_3/m", "share_of_atoms": 0.222, "formation_energy_eV_per_atom": -2.461, "structure_is_from": "the Materials Project"}], "energy_above_that_mixture_meV_per_atom": 39}, "notes_on_the_results": {"notes": ["Through its 6 Cl, In shares corners with 6 Pu and 6 V. Through its 6 Cl, Pu shares edges with 3 V, and corners with 6 In. Through its 6 Cl, V shares edges with 3 Pu, and corners with 6 In.", "An order of the f orbitals strains the crystal by up to 0.2% and shifts atoms by up to 0.02 Å, which is averaged out in the structure that is given.", "Occupations of the f and d shells' natural orbitals, out of 1 for each spin, with U = 1 eV on Pu and 1 eV on V: Pu, majority 1.00, 0.99 × 4, 0.07 × 2 and minority 0.05, 0.04, 0.03, 0.02, 0.01 × 2, 0.00; V, majority 0.99 × 2, 0.98, 0.16, 0.15 and minority 0.12 × 2, 0.03 × 3. These 5f orbitals are found without spin–orbit coupling, which would mix them, so the real states are combinations of them.", "The electrons with a U may settle in several states, and this is the lowest that a search found in this cell. The orbitals with a U have less symmetry than the starting structure, and the atoms were free to follow.", "Its band edges weren't searched for again with spin–orbit coupling, so its gap with that may be too wide."]}, "run_times": {"relaxation_and_ground_state": ["The learned potential PET-OMat, first guess at the structure, which DFT may not use (18 atoms): 9 s on 4 vCPUs (AMD EPYC).", "r²SCAN+U single point, 13 runs (spin-polarised): from 55 s (18 atoms, 24 k-points, light settings) to 6.6 min (18 atoms, 16 k-points) on 4 vCPUs, summing to 30 min.", "r²SCAN+U single point, 14 runs (36 atoms, spin-polarised, light settings): from 31 s (8 k-points) to 2.0 min (12 k-points) on 16 vCPUs, summing to 13 min.", "r²SCAN+U search for the lowest filling of the orbitals, 3 runs (spin-polarised, light settings): from 81 s (36 atoms, 4 k-points) to 12 min (18 atoms, 9 k-points) on 4 vCPUs (Intel Xeon), summing to 22 min.", "r²SCAN+U relaxation, 7 runs (spin-polarised): from 1.9 min (18 atoms, 16 k-points, 4 steps) to 11 min (36 atoms, 32 k-points, 4 steps) on 16 vCPUs, summing to 35 min.", "r²SCAN+U single point with band energies, 4 runs (36 atoms, spin-polarised): from 63 s (6 k-points, bands at 16 k-points) to 6.5 min (32 k-points, bands at 57 k-points) on 16 vCPUs (Intel Xeon), summing to 14 min.", "r²SCAN+U+SOC single point with band energies (36 atoms, 6 k-points, bands at 16 k-points): 17 min on 32 vCPUs (Intel Xeon).", "Together these used 29 vCPU-hours."]}}